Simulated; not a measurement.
{"formula": "Na2B2S5", "space_group": "Pnma", "property": "band gap under pressure", "method": {"name": "r²SCAN, from cells of slightly less and more volume with the shape and atoms relaxed, at 0 K", "program": "dft", "known_error": "In our tests of r²SCAN on nine mostly stiff crystals without moments, the gap's dE/d ln V was on average 1.0 eV from the measured one and its dE/dP 7 meV per GPa, though a soft crystal's error per GPa can be many times that."}, "notes": ["The remaining notes are on the crystal's structure and ground state.", "The gap in r²SCAN is typically 20 to 30% too narrow, by our tests."], "caution": "Some of these results are doubtful; see the notes after them.", "values": {"gap_slope_with_pressure_meV_per_GPa": 28.4, "gap_slope_with_log_volume_eV": -0.45, "least_direct_gap_slope_with_log_volume_eV": -0.43, "hydrostatic_bulk_modulus_GPa": 15.9}, "structure": {"cell": {"a": 12.518, "b": 7.447, "c": 8.314}, "sites": [["Na", "8d", 0.1661, 0.004, 0.0016], ["B", "4c", 0.0147, 0.25, 0.2913], ["B", "4c", 0.1227, 0.25, 0.5941], ["S", "4c", 0.1492, 0.25, 0.3775], ["S", "4c", 0.2283, 0.25, 0.7361], ["S", "4c", 0.4049, 0.25, 0.0657], ["S", "4c", 0.4845, 0.25, 0.8449], ["S", "4c", 0.4935, 0.25, 0.4193]], "relaxed_in": "r²SCAN", "starting_structure": "a measured one from the Crystallography Open Database"}, "ground_state": {"method": "r²SCAN", "program": "dft", "energy_above_hull_meV_per_atom": 0, "band_gap_eV": 2.91, "magnetic_order": "none"}, "notes_on_the_results": {"notes": ["With 2% less and more volume (steps of 0.02 in ln V), and the shape and atoms relaxed, the pressure changes by +0.34 and −0.30 GPa, which is a bulk modulus of 15.9 GPa. Each 1% of volume changes a by 0.31%, b by 0.50% and c by 0.20%.", "The r²SCAN gap changes by +9 meV when squeezed and by −9 meV when stretched, so dE/d ln V is −0.45 eV and dE/dP is 28.4 meV per GPa.", "The least direct gap changes by +8 meV when squeezed and by −9 meV when stretched, so its dE/d ln V is −0.43 eV and its dE/dP is 27.1 meV per GPa.", "A slope of under 1 eV in the volume is within the method's error, so even its sign is unsure."]}, "run_times": {"this_property": ["r²SCAN relaxation in a fixed cell, 8 runs (36 atoms, 75 k-points): from 17 s (2 steps) to 52 s (6 steps) on 16 vCPUs (AMD EPYC), summing to 4.3 min.", "r²SCAN single point with band energies, 3 runs (36 atoms, 18 k-points, bands at 21 k-points): 12 to 13 s each on 16 vCPUs (AMD EPYC), summing to 38 s.", "Together these used 79 vCPU-minutes."]}}